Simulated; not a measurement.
{"formula": "(H3O)SO3F", "space_group": "Pnma", "property": "electric field gradients and quadrupole couplings", "method": {"name": "r²SCAN+rVV10", "program": "dft", "known_error": "In our tests on 74 crystals, 83 quadrupole couplings of various elements lay typically 10% from the measured ones, and within 25% four times in five, though small ones can be far off."}, "notes": ["The gradients are for atoms at rest. Vzz is the tensor's principal value of largest size. A coupling is the size of eQVzz/h, for the isotope's tabulated quadrupole moment Q (Stone, IAEA, INDC(NDS)-0833, 2021). A site's number counts its element's sites in the structure's order.", "Our tests had no ²H. Where water or a CH₃, NH₃ or NH₄ group turns, a measured coupling is an average, and can be far smaller.", "The remaining notes are on the crystal's structure and ground state.", "In a crystal of molecules, the gap in r²SCAN+rVV10 was typically 35 to 45% narrower than by G₀W₀ in our tests."], "values": {"sites": {"H1": {"Vzz_1e21_V_per_m2": 3.19, "asymmetry": 0.14, "isotope": "2H", "quadrupole_coupling_size_MHz": 0.221, "highest_NQR_line_MHz": 0.173}, "H2": {"Vzz_1e21_V_per_m2": 2.31, "asymmetry": 0.17, "isotope": "2H", "quadrupole_coupling_size_MHz": 0.16, "highest_NQR_line_MHz": 0.127}, "S": {"Vzz_1e21_V_per_m2": 8.93, "asymmetry": 0.03, "isotope": "33S", "quadrupole_coupling_size_MHz": 15.0, "highest_NQR_line_MHz": 7.49}, "O1": {"Vzz_1e21_V_per_m2": -14.6, "asymmetry": 0.15, "Vzz_axis": "at 74° to the line to its nearest atom, an H", "isotope": "17O", "quadrupole_coupling_size_MHz": 9.07, "highest_NQR_line_MHz": 2.71}, "O2": {"Vzz_1e21_V_per_m2": 13.3, "asymmetry": 0.2, "Vzz_axis": "towards a neighbouring S", "isotope": "17O", "quadrupole_coupling_size_MHz": 8.23, "highest_NQR_line_MHz": 2.45}, "O3": {"Vzz_1e21_V_per_m2": 13.4, "asymmetry": 0.22, "Vzz_axis": "towards a neighbouring S", "isotope": "17O", "quadrupole_coupling_size_MHz": 8.29, "highest_NQR_line_MHz": 2.46}, "F": {"Vzz_1e21_V_per_m2": 24.0, "asymmetry": 0.01}}}, "structure": {"cell": {"a": 7.726, "b": 6.338, "c": 7.181}, "sites": [["H", "4c", 0.2322, 0.25, 0.0813], ["H", "8d", 0.0728, 0.1198, 0.1848], ["S", "4c", 0.0464, 0.25, 0.6919], ["O", "4c", 0.1489, 0.25, 0.1853], ["O", "4c", 0.4153, 0.25, 0.9498], ["O", "8d", 0.0606, 0.0594, 0.8024], ["F", "4c", 0.2214, 0.25, 0.5781]], "relaxed_in": "r²SCAN+rVV10", "starting_structure": "a calculated one from the Materials Project"}, "ground_state": {"method": "r²SCAN+rVV10", "program": "dft", "energy_above_hull_meV_per_atom": 0, "magnetic_order": "none"}, "notes_on_the_results": {"notes": ["By Löwdin's projections, O1's p orbital along the axis of Vzz holds 1.92 electrons, and the two across it 1.52 each on average; O2's p orbital along the axis of Vzz holds 1.46 electrons, and the two across it 1.77 each on average; O3's p orbital along the axis of Vzz holds 1.44 electrons, and the two across it 1.77 each on average. These counts move charge from anions to cations, so they compare only between sites with like neighbours, and to about 0.03 electron. In our tests such counts followed large changes of a gradient, but not always those of about 10%."]}, "run_times": {"this_property": ["r²SCAN+rVV10 single point with electric field gradients (36 atoms, 120 k-points): 11 s on 16 vCPUs (AMD EPYC).", "r²SCAN+rVV10 single point (36 atoms, 120 k-points): 15 s on 16 vCPUs (AMD EPYC).", "Together these used 6.9 vCPU-minutes."]}}